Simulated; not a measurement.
{"formula": "Ca5Ga2Sb", "space_group": "I4/mcm", "property": "relaxed structure and formation energy", "method": {"name": "r²SCAN", "program": "dft", "known_error": "On alloys and other crystals with few anions or none in our tests, it missed measured formation enthalpies by 0.05 eV per atom and volumes by 1.5% on average. Its competing phases and elements may have used any of our builds. Put on one zero, their energies agreed within 0.13 meV per atom in nine of ten, but about one magnetic run in fifty ended in another state."}, "notes": ["A learned potential took the relaxation's first steps, and DFT finished it. No distortion of lower symmetry was looked for, except any that an order of spins or orbitals brings, so the crystal may be unstable against one.", "The values with spin–orbit coupling rest on a further run, with no atom moved and the spins started along c. All the others leave it out.", "The hull is built from a list of measured and predicted phases of these elements, in the same method. Most of those were relaxed by a learned potential and then loosely by DFT, which in a few left the potential's cell as it was.", "The states at the Fermi level are averaged over about 0.1 eV.", "A label such as Ca1 counts that element's sites, in the structure's order.", "The formation energy is relative to fcc Ca, α-Ga and rhombohedral Sb.", "Our list of phases has no other structure of this formula, so none was compared."], "caution": "Some of these results are doubtful; see the notes after them.", "structure": {"cell": {"a": 8.065, "c": 14.413}, "sites": [["Ca", "4c", 0, 0, 0], ["Ca", "16l", 0.1753, 0.6753, 0.1379], ["Ga", "8h", 0.3872, 0.8872, 0], ["Sb", "4a", 0, 0, 0.25]], "relaxed_in": "r²SCAN", "before_relaxation": {"source": "a calculated one from the Alexandria database", "space_group": "I4/mcm", "cell": {"a": 8.089, "c": 14.469}, "sites": [["Ca", "4c", 0, 0, 0], ["Ca", "16l", 0.1728, 0.6728, 0.1395], ["Ga", "8h", 0.3847, 0.8847, 0], ["Sb", "4a", 0, 0, 0.25]]}}, "values": {"formation_energy_eV_per_atom": -0.686, "energy_above_hull_meV_per_atom": 10, "cohesive_energy_eV_per_atom": 3.02, "band_gap_eV": 0.0, "states_at_fermi_level_per_eV_per_atom": 0.42, "unenhanced_sommerfeld_coefficient_mJ_per_K2_per_mol_of_atoms": 0.98, "density_g_per_cm3": 3.27, "volume_Å3_per_atom": 29.3, "magnetic_order": "ferromagnetic", "kind_of_order_is_decided_in_this_method": false, "net_moment_μB_per_formula_unit": 1.96, "formation_energy_with_spin_orbit_eV_per_atom": -0.686, "band_gap_with_spin_orbit_eV": 0.0, "states_at_fermi_level_with_spin_orbit_per_eV_per_atom": 0.43, "dimensions_of_bonding": 3, "is_polar": false, "nearest_neighbours_Å": {"Ga–Ga": 2.57, "Ca–Ga": 3.1, "Ca–Sb": 3.39}, "neighbours": {"Ca1": "4 Ga at 3.25 Å, 8 Ca at 3.58 Å and 2 Sb at 3.60 Å", "Ca2": "3 Ga (2 at 3.10 and 1 at 3.13 Å), 2 Sb at 3.39 Å and 5 Ca at 3.58 to 4.00 Å", "Ga": "1 Ga at 2.57 Å and 8 Ca (4 at 3.10, 2 at 3.13 and 2 at 3.25 Å)", "Sb": "10 Ca (8 at 3.39 and 2 at 3.60 Å)"}, "lowest_mixture_of_other_formulas": [{"formula": "Ca4GaSb", "space_group": "Pnma", "share_of_atoms": 0.66, "formation_energy_eV_per_atom": -0.746, "structure_is_by_analogy": true}, {"formula": "Ca8Ga7", "space_group": "P2_13", "share_of_atoms": 0.3, "formation_energy_eV_per_atom": -0.519, "structure_is_by_analogy": true}, {"formula": "Ca5Sb3", "space_group": "Pnma", "share_of_atoms": 0.04, "formation_energy_eV_per_atom": -1.194, "structure_is_from": "the Materials Project"}], "energy_above_that_mixture_meV_per_atom": 10}, "notes_on_the_results": {"notes": ["The relaxed crystal is itself among the listed phases, one from Alexandria.", "The magnetic order is undecided, since the lowest states are too close to rank with confidence. DFT often gives a metal weak moments that the real one lacks, so this one's may not be real."]}, "run_times": {"relaxation_and_ground_state": ["The learned potential PET-MAD, first guess at the structure, which DFT may not use (16 atoms): 11 s on 4 vCPUs (AMD EPYC).", "r²SCAN single point, 8 runs (16 atoms): from 12 s (75 k-points, light settings) to 41 s (75 k-points, spin-polarised, light settings) on 4 vCPUs (AMD EPYC), summing to 3.2 min.", "r²SCAN single point, 5 runs (spin-polarised): from 18 s (16 atoms, 200 k-points) to 27 s (16 atoms, 75 k-points, light settings) on 16 vCPUs (AMD EPYC), summing to 1.8 min.", "r²SCAN relaxation, 2 runs (16 atoms, 5×5×5 k-mesh): 18 s (5 steps) and 27 s (spin-polarised, 4 steps) on 16 vCPUs (AMD EPYC).", "r²SCAN single point with band energies (16 atoms, 200 k-points, bands at 61 k-points, spin-polarised): 39 s on 16 vCPUs (AMD EPYC).", "r²SCAN single point with density of states (16 atoms, 75 k-points, 600-point k-mesh for the density of states, spin-polarised): 30 s on 16 vCPUs (AMD EPYC).", "r²SCAN+SOC single point with density of states (16 atoms, 75 k-points, 600-point k-mesh for the density of states): 2.3 min on 16 vCPUs (AMD EPYC).", "Together these used 1.8 vCPU-hours."]}}